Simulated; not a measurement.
{"formula": "AgV4C10O10N2H8", "space_group": "P-1", "property": "a calculation that gave no result", "of": {"calculation": "magnetocrystalline anisotropy", "settings": {"functional": "r2SCAN", "self-consistent": false}}, "method": {"name": "magnetocrystalline anisotropy, for the crystal as relaxed in r²SCAN+rVV10", "program": "dft"}, "notes": ["The remaining notes are on the crystal's structure and ground state.", "Without a U, r²SCAN+rVV10 can turn an insulating salt or complex with moments into a metal.", "r²SCAN+rVV10 can give a metal moments that are too large, or that the real one lacks, and can choose the wrong order."], "caution": "The crystal's structure or ground state is in some doubt; see the notes after the results.", "structure": {"cell": {"a": 3.537, "b": 10.353, "c": 20.99, "alpha": 89.56, "beta": 89.28, "gamma": 83.95}, "sites": [["Ag", "2i", 0.0264, 0.0781, 0.2468], ["V", "2i", 0.2376, 0.5197, 0.0593], ["V", "2i", 0.2479, 0.4893, 0.5603], ["V", "2i", 0.2777, 0.4402, 0.2159], ["V", "2i", 0.2825, 0.3803, 0.7051], ["C", "2i", 0.1921, 0.9342, 0.3695], ["C", "2i", 0.2497, 0.0614, 0.863], ["C", "2i", 0.2152, 0.8459, 0.889], ["C", "2i", 0.3358, 0.1463, 0.3742], ["C", "2i", 0.3032, 0.9109, 0.4316], ["C", "2i", 0.3777, 0.087, 0.9228], ["C", "2i", 0.343, 0.8645, 0.9498], ["C", "2i", 0.4457, 0.1305, 0.4368], ["C", "2i", 0.4303, 0.9875, 0.968], ["C", "2i", 0.4363, 0.0104, 0.467], ["O", "2i", 0.1867, 0.6664, 0.0819], ["O", "2i", 0.2057, 0.619, 0.6004], ["O", "2i", 0.2369, 0.5568, 0.2915], ["O", "2i", 0.2394, 0.5436, 0.4671], ["O", "2i", 0.2426, 0.4972, 0.7807], ["O", "2i", 0.2452, 0.5254, 0.9632], ["O", "2i", 0.2747, 0.4257, 0.1307], ["O", "2i", 0.2871, 0.3643, 0.6196], ["O", "2i", 0.3262, 0.2934, 0.2411], ["O", "2i", 0.3233, 0.2352, 0.7312], ["N", "2i", 0.1709, 0.9425, 0.8459], ["N", "2i", 0.2101, 0.0499, 0.3409], ["H", "2i", 0.0838, 0.8595, 0.3414], ["H", "2i", 0.2105, 0.1373, 0.8271], ["H", "2i", 0.1446, 0.7515, 0.8741], ["H", "2i", 0.3492, 0.2378, 0.3496], ["H", "2i", 0.2829, 0.8146, 0.4509], ["H", "2i", 0.4371, 0.185, 0.9324], ["H", "2i", 0.3672, 0.7825, 0.9823], ["H", "2i", 0.546, 0.2128, 0.4602]], "relaxed_in": "r²SCAN+rVV10", "starting_structure": "a measured one from the Crystallography Open Database"}, "ground_state": {"method": "r²SCAN+rVV10", "program": "dft", "energy_above_hull_meV_per_atom": 188, "magnetic_order": "ferromagnetic", "kind_of_order_is_decided_in_this_method": false}, "notes_on_the_results": {"notes": ["The anisotropy is not settled, since the spins' response to spin–orbit coupling could not be solved.", "The remaining notes are on the crystal's structure and ground state.", "The magnetic order is undecided, since the lowest states are too close to rank with confidence.", "The ground state's Fermi level lies about 0.4 eV above a gap of about 0.4 eV, with 2 electrons between them for every 70 atoms, and about 0.3 eV below a gap of about 0.3 eV, with 2 holes between them for every 70 atoms."]}, "run_times": {"this_calculation": ["r²SCAN single point with force-theorem magnetic anisotropy, stopped by an error (70 atoms, 54 k-points, spin-polarised): 9.9 min on 16 vCPUs (AMD EPYC)."]}}